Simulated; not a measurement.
{"formula": "Mg2PtGa6", "space_group": "C2/m", "property": "optical response and colour of a metal", "method": {"name": "r²SCAN", "program": "dft", "known_error": "In our tests on 21 metals, its reflectance near 633 nm missed the measured one by 4 percentage points in the median, but by 19 to 28 in copper, TiN and AuAl₂, and in an earlier test by 38 in VN."}, "notes": ["The spectrum is that of independent particles, without local fields or spin–orbit coupling. The free electrons' damping isn't calculated, but taken as 0.1 eV. The transitions between bands are smeared by 0.1 eV, and their lifetimes, which would smooth peaks and dips, are left out.", "A reflectance is a flat surface's at normal incidence, and the colour is that of its mirror reflection in daylight. They and ε are means over polarisations. The film is free-standing and has that mean ε, and the sunlight is AM1.5G. The sphere is far smaller than the wavelength, and a value for a range is a mean over photon energy.", "The lowest plasmon is taken as the first energy at which ε₁ rises through zero with an ε₂ under 2, or under 5 if that zero is sharp. The strongest peak of energy loss can lie far higher. Over 8 eV ε₁ often grazes zero, so the plasmon can be many eV wide, and another zero could have counted. Its energy hasn't been tested against measurement."], "values": {"unscreened_plasma_energy_of_free_electrons_eV": 6.11, "least_unscreened_plasma_energy_over_polarisations_eV": 5.26, "polarisation_of_plasmon_and_onset": "in the direction in which the crystal conducts best", "lowest_plasmon_eV": 14.66, "interband_onset_eV": null, "reflectance_percent": {"450 nm": 66, "550 nm": 71, "633 nm": 70, "650 nm": 70}, "permittivity_at_633_nm": {"ε1": -15, "ε2": 32}, "interband_ε2": {"0.5 eV": 87, "0.75 eV": 65, "1 eV": 43, "1.25 eV": 46, "1.5 eV": 45, "2 eV": 31, "3 eV": 18, "5 eV": 5.0}, "plasmonic_quality_−ε1/ε2_at_633_nm": 0.47, "colour_CIELAB": {"L*": 87, "a*": 0, "b*": 3, "C*": 3}, "sunlight_absorbed_by_an_opaque_piece_percent": 28, "daylight_through_a_10_nm_film_percent": 15, "width_of_hyperbolic_range_eV": 0.0, "absorption_of_a_small_sphere_in_water_um2_per_um3": {"400 to 700 nm": 9.5, "700 to 1350 nm": 2.9}, "mean_interband_ε2_from_800_to_2500_nm": 54}, "structure": {"cell": {"a": 9.367, "b": 5.373, "c": 6.249, "beta": 90.41}, "sites": [["Mg", "4i", 0.3342, 0, 0.0872], ["Pt", "2a", 0, 0, 0], ["Ga", "4i", 0.1704, 0, 0.6726], ["Ga", "8j", 0.0864, 0.257, 0.3299]], "relaxed_in": "r²SCAN", "starting_structure": "a calculated one from the Alexandria database"}, "ground_state": {"method": "r²SCAN", "program": "dft", "energy_above_hull_meV_per_atom": 85, "magnetic_order": "none"}, "notes_on_the_results": {"notes": ["The free electrons' plasma energy is 6.11 eV (6.6 along a, 6.4 along b and 5.3 along c). The plasmon is given for light polarised in the direction in which the crystal conducts best. With the transitions between bands, the lowest plasmon lies at 14.66 eV, where that polarisation's ε₁ rises through zero and ε₂, with the free electrons' part, is 0.33.", "For light polarised in the direction in which the crystal conducts best, the ε₂ of the transitions between bands is already over 1 at 0.3 eV, the lowest energy that is looked at, so no onset is given. A clear window, in which it stays under 1 just above the plasmon, is looked for only where the plasmon lies under 5 eV.", "At 633 nm, by axis, ε is −23 + 31i at 3° from a, −20 + 31i along b and −0.92 + 34i nearly perpendicular to the ab plane. Depending on the polarisation, the reflectance runs from 62 to 75%, a contrast of 13 points.", "The absorption of a small sphere of it in water has no strong, clear peak between 0.5 and 5 eV, but rises to 78 μm² per μm³ by 5 eV. The sphere's plasmon needs ε₁ near −3.5 and a small ε₂.", "From 1.09 eV to 1.57 eV, ε₁ is negative for one polarisation and positive for another, and that is the widest of several such stretches. But to count as hyperbolic it has to be larger in size than ε₂ in both, and no such range is 0.05 eV wide. Within that stretch it comes nearest at 1.28 eV, where ε is −24 + 56i along a and 9.4 + 35i along c.", "The remaining notes are on the crystal's structure and ground state.", "The crystal's structure is within 0.1 Å of space group P-3m1."]}, "run_times": {"this_property": ["r²SCAN single point with independent-particle optics (9 atoms, 384 k-points, 112 bands, k·p interpolation between the k-points): 2.8 min on 4 vCPUs (Intel Xeon)."]}}